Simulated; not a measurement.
{"formula": "Ba2RhCu2", "space_group": "R-3m", "property": "plasma frequency and Fermi velocity", "method": {"name": "r²SCAN+rVV10", "program": "The DFT code and BoltzTraP2 26.3.1", "known_error": "In our tests on 28 metals, its plasma frequencies missed the measured ones by 13% in the median and were mostly too high, most of all in the magnets Fe and FeSn, at 1.7 and 2.6 times the measured."}, "notes": ["BoltzTraP2 interpolated the bands from 438 irreducible k-points. The sums over the Fermi surface are at 300 K, without spin–orbit coupling. The plasma frequency is Drude's, unscreened. All electrons are taken to have one mean free path λ, which isn't calculated. Correlations that make electrons heavier are left out."], "structure": {"cell": {"a": 4.314, "c": 27.882}, "sites": [["Ba", "6c", 0, 0, 0.424], ["Rh", "3a", 0, 0, 0], ["Cu", "6c", 0, 0, 0.3197]], "relaxed_in": "r²SCAN+rVV10", "starting_structure": "a calculated one from the Alexandria database"}, "values": {"plasma_frequency_eV": 3.01, "rms_fermi_velocity_1e5_m_per_s": 3.75, "resistivity_times_mean_free_path_1e-16_ohm_m2": 22.0, "lowest_plasma_frequency_eV": 2.95, "highest_plasma_frequency_eV": 3.14, "resistivity_times_mean_free_path_along_best_axis_1e-16_ohm_m2": 19.3, "resistivity_times_mean_free_path_along_worst_axis_1e-16_ohm_m2": 23.6}, "ground_state": {"method": "r²SCAN+rVV10", "program": "dft", "energy_above_hull_meV_per_atom": 64, "magnetic_order": "none"}, "notes_on_the_results": {"notes": ["The plasma frequency is 2.95 eV in the ab plane and 3.14 along c, with a root mean square of 3.01. On their own k-mesh, these sums have 0.74 states per eV and atom at the Fermi level.", "The resistivity times λ is 23.6 × 10⁻¹⁶ Ω m² in the ab plane and 19.3 along c, with a harmonic mean of 22.0."]}, "run_times": {"this_property": ["r²SCAN+rVV10 single point with band energies, 2 runs (5 atoms, 392 k-points): 15 s (bands at 66 k-points) and 18 s (bands at 144 k-points) on 4 vCPUs (AMD EPYC).", "r²SCAN+rVV10 single point with band energies, 3 runs (5 atoms, 392 k-points): from 9 s (bands at 438 k-points) to 14 s (bands at 320 k-points) on 16 vCPUs (AMD EPYC), summing to 34 s.", "BoltzTraP2, band interpolation and Boltzmann transport, 3 runs (5 atoms, 4 bands): from 3 s (66 irreducible k-points) to 3 s (438 irreducible k-points) on 4 vCPUs (AMD EPYC), summing to 9 s.", "Together these used 12 vCPU-minutes."]}}